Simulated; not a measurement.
{"material": "amorphous Ga₂₇Si₁₉Sb₈Te₄₆", "family": "selector and phase-change alloys", "design": {"base": "Te", "second": "Si", "second_percent": 19, "third": "Ga", "third_percent": 27, "fourth": "Sb", "fourth_percent": 8}, "nominal_atomic_percent": {"Ga": 27.0, "Sb": 8.0, "Si": 19.0, "Te": 46.0}, "method": "One cell of this glass, which learned potentials quenched from the melt and DFT then relaxed. One cell's values scatter about the glass's. The melts were cooled under a load, which was chosen to bring six trial glasses near their measured densities. So fast a quench leaves more disorder than a real glass has, and the composition may really crystallise or unmix. VASP then calculated the cells in r²SCAN+rVV10 at one k-point, without spin. A cell counts as relaxed if no force is over 0.15 eV/Å. A learned potential proposes how the ions follow a strain or a field, and directions in which it slides are pinned. That can leave one cell's modulus a fifth too high. The moduli are Voigt's averages, an upper bound. Neighbours are counted within 0.4 Å of the sum of their covalent radii but not across four-membered rings, and their means are over the atoms. The mean bond length averages each kind of bond's median. The formation energy is from the elements' crystals and molecules, whose runs had their own cutoff and k-meshes, with no correction. The electrons' responses are plain r²SCAN's. The spectrum is of independent electrons on a finer mesh, with the empty bands raised by HSE06's shift. Tauc's line is fitted where α is 100,000 to 400,000 per cm. The index is at 1550 nm, from that spectrum alone. The index leaves out the defects' absorption, below the Tauc gap or under 0.25 eV in r²SCAN. A nearly gapless cell's index can be a fifth from the others'.", "check_against_measurements": {"summary": "Against measurements on chalcogenide films and glasses, this method's mean error, and its root-mean-square error in a change, were: density 3% low and 4% (32 cases, and 1 with no value); Young's modulus 14% low and 20% (32 cases); index 7% high and 11% (18 cases); dielectric constant κ 4% high and 24% (8 cases, and 2 with no value); Tauc gap 22% low and 29% (27 cases). Over amorphous materials of all sorts, they were 1% high and 2% for 50 bond lengths, and 1% high and 13% for 53 coordination numbers. Between like materials the Tauc gap did no better than predicting no change. There were too few cases to judge dielectric constant κ. No formation energy or thermal conductivity was compared.", "properties": {"density": {"bar": "met", "least_change_taken_as_resolved": "10%"}, "Young's modulus": {"bar": "missed, with an error in a change of 20%, against a bar of 13% and 44% for predicting no change", "least_change_taken_as_resolved": "22%"}, "refractive index": {"bar": "missed, with an error in a change of 11%, against a bar of 3.5% and 22% for predicting no change", "least_change_taken_as_resolved": "13%"}, "mean bond length": {"bar": "missed, with an error in a change of 2.7% among films, against a bar of 2% and 22% for predicting no change", "least_change_taken_as_resolved": "4%"}, "mean coordination number": {"bar": "missed, with an error in a change of 13% (15% among films), against a bar of 10% and 69% for predicting no change", "least_change_taken_as_resolved": "17%"}}, "failed": {"Tauc gap, between like materials": "an error in a change of 29%, against a bar of 9% and 24% for predicting no change"}}, "atoms_in_the_cell": {"Ga": 28, "Sb": 8, "Si": 19, "Te": 47}, "density_g_per_cm3": 4.96, "youngs_modulus_gpa": 33.1, "mean_coordination": 3.255, "mean_bond_length_angstrom": 2.612, "formation_energy_ev_per_atom": -0.111, "static_dielectric_constant": 14.817, "refractive_index": 3.435, "tauc_gap_ev": 1.055, "bulk_modulus_gpa": 22.09, "shear_modulus_gpa": 13.237, "electronic_dielectric_constant": 10.603, "hse06_gap_between_levels_at_gamma_ev": 1.324, "failures": [], "structure_from_the_learned_potential": {"cubic_cell_side_angstrom": 14.576, "positions_angstrom": {"Ga": [[3.72, 7.616, 2.802], [7.438, 8.78, 1.157], [4.514, 0.118, 2.139], [7.97, 13.151, 2.681], [12.73, 10.458, 12.8], [8.131, 5.191, 2.711], [11.105, 5.41, 5.187], [4.143, 11.08, 0.875], [12.709, 13.237, 9.29], [10.478, 4.657, 10.482], [4.206, 12.196, 10.18], [7.873, 3.508, 7.055], [9.954, 12.296, 6.065], [13.716, 8.594, 5.814], [6.274, 9.437, 7.489], [6.627, 6.085, 11.855], [6.074, 0.132, 11.141], [10.305, 8.916, 3.847], [3.376, 4.134, 5.259], [10.212, 1.221, 12.033], [1.792, 0.244, 4.958], [13.051, 2.149, 9.582], [9.435, 8.216, 12.113], [14.193, 1.356, 2.094], [14.375, 6.569, 12.87], [1.056, 8.954, 0.569], [10.046, 10.273, 9.472], [4.051, 11.21, 4.813]], "Sb": [[2.814, 6.814, 8.266], [13.792, 3.989, 13.149], [2.204, 0.536, 9.362], [1.321, 6.704, 1.954], [6.555, 10.42, 5.082], [7.274, 5.404, 14.556], [12.922, 4.63, 6.9], [4.497, 3.142, 10.035]], "Si": [[2.659, 10.476, 6.645], [3.093, 2.056, 2.107], [4.593, 6.075, 4.504], [11.341, 3.465, 8.582], [6.043, 4.472, 3.616], [1.192, 14.087, 7.183], [11.966, 8.753, 9.557], [7.935, 9.036, 9.173], [10.686, 7.027, 10.431], [8.818, 6.874, 8.993], [10.335, 12.774, 2.423], [7.066, 3.31, 9.332], [2.047, 2.493, 4.152], [0.845, 11.743, 7.404], [11.296, 13.711, 0.467], [14.556, 11.64, 9.576], [8.112, 5.081, 10.323], [13.773, 9.73, 10.734], [3.382, 10.042, 2.876]], "Te": [[13.362, 11.144, 6.111], [4.546, 4.074, 1.588], [1.73, 12.794, 11.165], [5.939, 2.664, 5.384], [2.081, 4.254, 7.514], [10.083, 2.071, 6.871], [10.01, 9.698, 6.277], [1.992, 5.555, 14.091], [0.348, 3.69, 10.593], [12.641, 0.304, 11.399], [6.987, 0.776, 1.837], [13.418, 0.454, 7.414], [13.42, 7.227, 8.031], [1.836, 8.194, 5.747], [7.502, 13.044, 5.408], [6.844, 8.739, 11.546], [1.432, 1.796, 0.229], [10.777, 3.656, 12.848], [10.174, 12.789, 8.689], [12.448, 7.328, 3.864], [6.893, 11.29, 0.929], [4.813, 14.319, 8.637], [9.253, 13.99, 13.578], [11.261, 13.9, 4.476], [9.414, 7.351, 14.573], [2.918, 9.761, 13.495], [13.137, 8.34, 14.378], [8.808, 6.031, 6.54], [5.288, 7.449, 0.368], [3.943, 9.936, 8.817], [10.154, 10.728, 12.202], [7.929, 7.73, 3.498], [0.089, 13.709, 3.352], [4.205, 13.823, 4.675], [4.14, 5.718, 11.068], [11.056, 10.428, 1.935], [6.174, 12.219, 11.803], [0.986, 7.986, 11.029], [13.417, 12.523, 14.263], [8.282, 1.143, 10.064], [0.88, 10.354, 2.749], [5.386, 6.786, 6.918], [11.848, 1.491, 1.004], [3.316, 13.402, 0.257], [4.86, 1.91, 12.519], [14.349, 3.463, 3.685], [10.289, 3.965, 3.192]]}}, "structure_relaxed_by_dft": {"cubic_cell_side_angstrom": 14.684, "positions_angstrom": {"Ga": [[3.886, 7.618, 3.066], [7.477, 8.933, 1.255], [4.532, 0.276, 2.401], [8.045, 13.271, 2.682], [12.738, 10.536, 12.782], [8.234, 5.261, 2.737], [11.178, 5.368, 5.259], [4.15, 11.094, 0.991], [12.762, 13.31, 9.346], [10.556, 4.678, 10.482], [4.194, 12.369, 10.152], [7.872, 3.502, 7.103], [10.19, 12.379, 5.994], [13.849, 8.62, 5.801], [6.301, 9.528, 7.589], [6.757, 6.108, 11.935], [6.147, 0.198, 11.31], [10.377, 8.977, 3.896], [3.5, 4.087, 5.448], [10.264, 1.233, 12.067], [1.899, 0.238, 4.947], [13.102, 2.117, 9.557], [9.538, 8.251, 12.205], [14.474, 1.428, 1.905], [14.251, 6.463, 13.062], [1.251, 8.96, 14.463], [10.081, 10.356, 9.517], [4.02, 11.298, 4.875]], "Sb": [[3.002, 6.723, 8.605], [13.645, 3.814, 13.092], [2.076, 0.571, 9.191], [1.298, 6.792, 2.628], [6.567, 10.524, 5.156], [7.29, 5.555, 14.673], [12.994, 4.666, 7.011], [4.507, 3.114, 10.343]], "Si": [[2.654, 10.519, 6.722], [3.156, 2.233, 2.222], [4.717, 6.075, 4.739], [11.356, 3.403, 8.573], [6.143, 4.543, 3.695], [1.122, 14.051, 7.065], [12.004, 8.832, 9.579], [7.974, 9.07, 9.253], [10.788, 7.068, 10.491], [8.892, 6.915, 9.057], [10.413, 12.867, 2.375], [7.051, 3.332, 9.402], [2.069, 2.541, 4.261], [0.784, 11.735, 7.396], [11.4, 13.768, 0.417], [14.585, 11.658, 9.571], [8.178, 5.087, 10.351], [13.827, 9.76, 10.772], [3.441, 9.98, 2.962]], "Te": [[13.701, 11.204, 5.708], [4.554, 4.264, 1.705], [1.658, 12.969, 11.013], [6.006, 2.621, 5.343], [2.326, 4.15, 7.772], [10.068, 2.068, 6.839], [10.177, 9.798, 6.317], [1.862, 6.352, 14.568], [14.648, 4.024, 10.487], [12.706, 0.339, 11.439], [6.945, 0.699, 1.674], [13.498, 0.392, 7.432], [13.436, 7.33, 8.048], [1.887, 8.169, 5.956], [7.678, 13.136, 5.41], [6.936, 8.773, 11.641], [1.614, 2.217, 0.211], [10.738, 3.715, 12.931], [10.25, 12.871, 8.656], [12.477, 7.324, 3.885], [6.876, 11.452, 0.966], [4.829, 14.591, 8.786], [9.331, 14.161, 13.689], [11.54, 13.95, 4.362], [9.445, 7.504, 0.041], [3.165, 10.311, 13.337], [13.22, 8.478, 14.428], [8.871, 6.018, 6.607], [5.331, 7.574, 0.506], [3.965, 10.037, 8.913], [10.166, 10.815, 12.252], [7.991, 7.815, 3.564], [0.697, 13.67, 2.822], [4.305, 13.922, 4.873], [4.176, 5.712, 11.378], [10.993, 10.475, 1.891], [6.011, 12.39, 11.96], [0.888, 7.964, 11.216], [13.488, 12.59, 14.224], [8.339, 1.165, 10.097], [0.936, 9.674, 2.404], [5.499, 6.811, 7.135], [12.054, 1.43, 0.974], [2.838, 13.46, 0.918], [5.245, 2.034, 12.853], [14.381, 3.249, 3.821], [10.34, 3.92, 3.26]]}}, "run_times": ["melt and quench on a learned NEP in LAMMPS, and an anneal on PET-MAD-S 1.6, 6 runs (98 to 102 atoms): 966 to 1,303 s each on 4 vCPUs (AMD EPYC, Intel Xeon).", "r²SCAN+rVV10 relaxation in VASP, 6 runs (98 to 102 atoms): 308 to 1,407 s each on 16 vCPUs (AMD EPYC, Intel Xeon).", "r²SCAN response to a field in VASP, 3 runs (98 to 102 atoms): 1,467 to 2,914 s each on 16 vCPUs (AMD EPYC, Intel Xeon).", "r²SCAN+rVV10 elastic constants in VASP, 6 runs (98 to 102 atoms): 600 to 1,476 s each on 16 vCPUs (AMD EPYC, Intel Xeon).", "HSE06 levels in VASP, 4 runs (98 to 102 atoms): 138 to 203 s each on 16 vCPUs (AMD EPYC, Intel Xeon).", "r²SCAN optical spectrum in VASP, 4 runs (98 to 102 atoms): 424 to 603 s each on 16 vCPUs (AMD EPYC).", "r²SCAN+rVV10 force constants in VASP, 2 runs (98 to 102 atoms): 377 to 485 s each on 16 vCPUs (AMD EPYC, Intel Xeon).", "r²SCAN response to a field in VASP, with no result: 56 s on 16 vCPUs (Intel Xeon)."]}